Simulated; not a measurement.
{"formula": "Cu3Si", "space_group": "Cmmm", "property": "Bader charges", "method": {"name": "r²SCAN, with Bader's analysis of the density", "program": "our DFT code", "known_error": "In our tests on over 100 crystals, our DFT code's and VASP's mean charges of an element differed by 0.01 e in the median, and by about 0.3 e at most, in perchlorates, where our DFT code's match a calculation with all the electrons."}, "notes": ["A Bader charge is not an oxidation state: in a salt it's usually smaller, and in an alloy it also counts how the atoms share the space.", "Our own script averages the atoms' charges, and gives any maximum of the density on a bond between two like atoms of a non-metal or metalloid to those atoms.", "Electrons between the atoms, as in an electride, count as an atom's unless the density has a maximum there."], "caution": "The crystal's structure or ground state is in some doubt; see the notes after the results.", "structure": {"cell": {"a": 5.036, "b": 7.008, "c": 2.648}, "sites": [["Cu", "2a", 0, 0, 0], ["Cu", "4f", 0.25, 0.25, 0.5], ["Si", "2b", 0.5, 0, 0]], "relaxed_in": "r²SCAN", "starting_structure": "a calculated one from the Alexandria database"}, "values": {"mean_charges_e": {"Cu": -0.01, "Si": 0.04}, "mean_basin_volumes_Å3": {"Cu": 11.2, "Si": 13.2}}, "ground_state": {"method": "r²SCAN", "program": "our DFT code", "energy_above_hull_meV_per_atom": 92, "magnetic_order": "none"}, "notes_on_the_results": {"notes": ["The remaining notes are on the crystal's structure and ground state.", "Another structure of this formula, one built by analogy in space group Pmmn, lies 80 meV per atom below the crystal."]}, "run_times": {"this_property": ["Our DFT code, r²SCAN single point with Bader charges (4 atoms, 4,394 k-points): 35 s on 4 vCPUs (AMD EPYC)."]}}